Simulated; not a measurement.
{"material": "amorphous SiO₂/largely crystalline HfO₂ with an oxide layer of 75% Li and 25% Eu", "family": "dipole layers between amorphous silica and largely crystalline hafnia", "design": {"dopant": "Li", "codopant": "Eu", "share": 25}, "added_cations_1e14_per_cm2": {"Eu": 1.81, "Li": 5.44}, "method": "Learned potentials made this structure. NEP89 quenched the two films, and PET-MAD relaxed them, and then, with every mass set to 25 u, melted the middle of the stack at 5000 K, held it at 3200 K for 4.5 ps, cooled it to 1400 K in 9 ps and then to 100 K, and relaxed it. r²SCAN in VASP at 420 eV (PAW, Γ point, dipole correction) then relaxed it for up to 12 steps, towards 0.12 eV/Å. Atoms tagged 0 stayed where the potentials put them, and those tagged 2 moved as one body. A threshold shift is the vacuum step of a blank, which is the same stack with a layer of HfO₂, less this stack's. The learned potential is poor for open 4f shells, so it melted Y in place of Eu, and only the DFT relaxation tells the two apart. There Eu is trivalent, with its 4f electrons held in the core, so their levels are left out of the gap. Our DFT code has no PAW file of Eu, Gd or Yb with 4f in the core, so VASP calculated these cells. The undoped ones are our DFT code's.", "check_against_measurements": "This method missed its check: for six elements, differences between mean shifts were 0.32 V off, where 0.25 was allowed and predicting no change gives 0.44. That supports a large change's direction, and not its size. The other quantities are unchecked. No measured shift was compared for Eu. No measured shift was compared for Li.", "limits": "There is no silicon channel, gate metal or fixed charge, and the layer was put at the interface by hand. The potentials have no explicit long-range electrostatics. PET-MAD's energies favour large dipoles more than r²SCAN's do, so it probably exaggerates differences between layers. The slab's free faces can set its gap. The melt's height is fixed by an assumed volume for each oxide, which the added thickness mostly repeats.", "note": "This is one small glass. Its step scatters from glass to glass by 0.6 to 1.2 V, depending on the layer, so only the mean of many is a prediction. A state's shares are of its weight inside VASP's PAW spheres, and another division would give other shares.", "zero_of_the_shifts": "The blank only adds HfO₂ to HfO₂, which should shift nothing, yet its vacuum step lies 0.26 ± 0.05 V from that of the stack with no layer, for an unknown cause. So the zero of these shifts is unsure by about that much, and those from the blank were mostly more negative than the measured ones.", "threshold_shift_of_all_cells_V": {"mean": -0.708, "standard_error": 0.075, "cells": 128, "mean_from_the_stack_with_no_layer": -0.443}, "r2SCAN": {"vacuum_step_hafnia_less_silica_eV": -0.438, "slab_gap_eV": 4.209, "highest_filled_state_shares": {"Si": 0.02, "O": 0.98, "Hf": 0.0, "Li": 0.0, "Eu": 0.0}, "lowest_empty_state_shares": {"Si": 0.0, "O": 0.14, "Hf": 0.85, "Li": 0.0, "Eu": 0.0}, "threshold_shift_V": -1.495, "largest_force_left_eV_per_angstrom": 0.085, "dopants": {"Eu": {"effective_coordination_number": 4.69, "oxygen_bond_angstrom": 2.278, "share_of_its_oxygens_on_Si": 0.45, "share_of_its_oxygens_on_Hf": 0.64}, "Li": {"effective_coordination_number": 2.93, "oxygen_bond_angstrom": 1.95, "share_of_its_oxygens_on_Si": 0.72, "share_of_its_oxygens_on_Hf": 0.5}}, "Si_O_Si_bridges": 42, "oxygens_on_one_Si": 12, "O_O_bonds": 0}, "structure_from_the_learned_potentials": {"cell_angstrom": [10.5, 10.5, 28.0], "elements": "Si O O O O Si Si O O O Si O Si O O Si Si O Si Si O O O O O O O Si O O Si O O O O O O O Si O Si Si O O Si O Si O O O O Si O O O O Si O O O Si O O Si O O Si O O Si Si Si O Hf Hf O O O O O O O O Hf O Hf O O O O O Hf O Hf O Hf O O O O O Hf Hf O O Hf Hf O O O O O Hf Hf O O O O Hf Hf O O O O Hf Hf O O O O Hf Hf O O Hf Hf O Hf Hf O O O Hf O O Li Li Li Li Eu O O Eu O O Li Li O", "tags": "00000101101101110010101010110010110000110110010101101101111000011010010022122212111111222121212112212111221211122211112212211211122222211221221111111111111111", "positions_angstrom": [[2.89, 8.423, 5.855], [7.888, 6.806, 6.204], [8.286, 2.009, 7.182], [9.665, 8.575, 5.708], [4.387, 8.602, 5.28], [7.142, 3.54, 14.301], [6.776, 9.222, 8.737], [4.153, 3.322, 9.912], [2.329, 4.663, 11.09], [8.072, 8.752, 7.873], [8.856, 1.405, 12.652], [9.955, 3.782, 9.86], [1.938, 3.24, 6.922], [9.521, 1.637, 11.197], [1.049, 4.804, 13.474], [9.262, 5.267, 9.984], [1.843, 8.073, 8.397], [3.144, 2.26, 6.443], [2.318, 5.345, 12.616], [1.388, 6.0, 6.397], [6.072, 1.83, 10.662], [4.971, 0.527, 5.69], [2.403, 9.528, 12.176], [1.742, 9.541, 5.498], [7.947, 5.16, 10.994], [8.966, 5.626, 8.392], [10.055, 6.562, 10.434], [7.638, 5.864, 12.453], [0.643, 9.047, 7.855], [0.4, 2.81, 6.618], [10.477, 2.248, 10.06], [2.182, 4.626, 6.16], [5.629, 9.677, 11.563], [8.38, 3.851, 15.325], [7.006, 9.18, 5.445], [5.868, 2.868, 6.135], [1.496, 6.551, 7.929], [10.315, 5.756, 6.1], [2.617, 8.161, 11.493], [6.304, 8.004, 9.704], [8.16, 8.385, 6.279], [6.634, 0.366, 11.086], [7.956, 2.629, 13.188], [10.125, 0.452, 6.228], [8.85, 5.644, 6.768], [3.679, 5.252, 13.422], [0.329, 9.528, 6.318], [2.05, 8.206, 9.94], [4.987, 1.571, 8.194], [6.73, 4.889, 13.423], [4.166, 7.565, 11.339], [9.874, 1.693, 7.199], [7.652, 0.301, 12.356], [7.305, 10.409, 9.666], [2.157, 7.042, 5.42], [6.62, 7.187, 12.213], [5.67, 8.068, 11.208], [1.54, 2.239, 10.57], [1.87, 6.92, 12.274], [5.635, 9.435, 7.61], [4.702, 1.822, 6.601], [6.578, 3.609, 8.496], [3.113, 8.473, 7.472], [3.218, 0.049, 15.726], [10.004, 0.769, 13.58], [1.97, 3.516, 8.507], [2.532, 3.464, 10.052], [10.328, 1.296, 8.684], [8.047, 4.34, 6.304], [5.492, 2.626, 9.342], [7.188, 3.207, 7.026], [5.518, 9.542, 5.997], [3.49, 2.204, 20.892], [10.489, 0.733, 22.285], [1.747, 7.703, 17.436], [6.985, 2.203, 20.897], [5.234, 4.691, 22.662], [5.24, 7.132, 22.713], [3.473, 6.709, 17.108], [5.241, 9.94, 22.658], [8.266, 0.985, 15.79], [5.352, 6.014, 18.672], [6.903, 9.128, 17.058], [3.466, 10.406, 18.639], [4.622, 0.034, 14.954], [0.082, 4.926, 18.592], [10.486, 4.731, 20.705], [10.484, 7.454, 20.9], [10.495, 9.982, 20.701], [8.599, 0.98, 18.586], [1.742, 9.937, 22.656], [5.359, 7.556, 17.211], [3.487, 4.732, 20.707], [3.483, 5.011, 18.54], [10.487, 2.206, 20.899], [7.186, 5.085, 18.586], [1.837, 8.868, 19.072], [3.488, 7.452, 20.902], [8.735, 4.691, 22.661], [7.179, 6.525, 17.021], [6.992, 7.45, 20.894], [10.038, 10.48, 15.466], [8.8, 7.805, 17.219], [5.161, 8.865, 18.989], [1.742, 1.879, 22.709], [3.49, 0.733, 22.284], [5.094, 2.634, 17.123], [8.734, 7.135, 22.72], [5.515, 7.786, 15.222], [3.344, 1.295, 16.84], [8.895, 3.626, 19.025], [3.494, 9.977, 20.702], [6.988, 5.984, 22.289], [8.736, 3.321, 21.187], [4.93, 3.484, 19.019], [3.224, 9.29, 16.885], [8.945, 6.191, 18.681], [0.13, 9.197, 17.146], [6.987, 0.735, 22.288], [8.737, 8.571, 21.185], [5.364, 0.91, 18.337], [1.735, 4.687, 22.661], [8.742, 9.944, 22.653], [1.67, 6.213, 18.766], [8.85, 2.555, 17.061], [1.737, 8.568, 21.185], [8.842, 8.822, 15.336], [1.778, 0.903, 18.959], [0.053, 1.294, 16.984], [5.235, 1.884, 22.715], [5.237, 3.323, 21.187], [5.241, 8.569, 21.186], [1.731, 7.129, 22.715], [6.988, 9.98, 20.704], [10.483, 5.983, 22.29], [6.988, 10.275, 18.681], [1.772, 3.7, 19.028], [1.738, 3.321, 21.185], [3.485, 5.982, 22.292], [10.402, 3.93, 16.852], [8.736, 1.884, 22.714], [6.989, 4.728, 20.706], [0.017, 0.027, 18.673], [6.965, 3.421, 17.444], [5.803, 3.024, 15.07], [9.614, 7.759, 9.094], [5.057, 6.464, 13.836], [4.029, 4.167, 14.842], [1.557, 0.225, 13.116], [6.609, 9.595, 14.884], [8.964, 6.237, 13.278], [0.066, 6.698, 16.611], [10.097, 5.204, 14.942], [3.716, 4.01, 16.792], [8.727, 8.893, 18.99], [10.469, 6.73, 12.183], [1.733, 2.322, 17.601], [1.752, 0.004, 15.031]]}, "structure_after_r2SCAN": {"cell_angstrom": [10.5, 10.5, 28.0], "elements": "Si O O O O Si Si O O O Si O Si O O Si Si O Si Si O O O O O O O Si O O Si O O O O O O O Si O Si Si O O Si O Si O O O O Si O O O O Si O O O Si O O Si O O Si O O Si Si Si O Hf Hf O O O O O O O O Hf O Hf O O O O O Hf O Hf O Hf O O O O O Hf Hf O O Hf Hf O O O O O Hf Hf O O O O Hf Hf O O O O Hf Hf O O O O Hf Hf O O Hf Hf O Hf Hf O O O Hf O O Li Li Li Li Eu O O Eu O O Li Li O", "tags": "00000101101101110010101010110010110000110110010101101101111000011010010022122212111111222121212112212111221211122211112212211211122222211221221111111111111111", "positions_angstrom": [[2.89, 8.423, 5.855], [7.888, 6.806, 6.204], [8.286, 2.009, 7.182], [9.665, 8.575, 5.708], [4.387, 8.602, 5.28], [7.297, 3.671, 14.194], [6.776, 9.222, 8.737], [4.159, 3.315, 9.912], [2.378, 4.765, 11.001], [8.072, 8.752, 7.873], [8.916, 1.51, 12.56], [10.022, 3.85, 9.832], [1.938, 3.24, 6.922], [9.455, 1.679, 11.057], [1.201, 4.767, 13.394], [9.328, 5.334, 9.957], [1.843, 8.073, 8.397], [3.144, 2.26, 6.443], [2.407, 5.415, 12.538], [1.388, 6.0, 6.397], [6.113, 1.862, 10.644], [4.971, 0.527, 5.69], [2.387, 9.622, 12.121], [1.742, 9.541, 5.498], [8.004, 5.252, 10.942], [8.966, 5.626, 8.392], [10.112, 6.659, 10.343], [7.71, 5.994, 12.378], [0.643, 9.047, 7.855], [0.4, 2.81, 6.618], [10.494, 2.303, 10.016], [2.182, 4.626, 6.16], [5.681, 9.734, 11.563], [8.58, 4.004, 15.138], [7.006, 9.18, 5.445], [5.868, 2.868, 6.135], [1.496, 6.551, 7.929], [10.315, 5.756, 6.1], [2.632, 8.24, 11.478], [6.289, 8.016, 9.692], [8.16, 8.385, 6.279], [6.685, 0.412, 11.071], [8.012, 2.738, 13.048], [10.125, 0.452, 6.228], [8.85, 5.644, 6.768], [3.809, 5.375, 13.282], [0.329, 9.528, 6.318], [2.062, 8.231, 9.931], [4.987, 1.571, 8.194], [6.837, 5.023, 13.366], [4.174, 7.658, 11.328], [9.874, 1.693, 7.199], [7.717, 0.365, 12.342], [7.328, 10.413, 9.653], [2.157, 7.042, 5.42], [6.656, 7.276, 12.174], [5.679, 8.132, 11.199], [1.54, 2.295, 10.591], [1.896, 6.992, 12.266], [5.635, 9.435, 7.61], [4.702, 1.822, 6.601], [6.578, 3.609, 8.496], [3.113, 8.473, 7.472], [3.417, 0.333, 15.497], [10.148, 0.948, 13.408], [1.97, 3.516, 8.507], [2.546, 3.502, 10.041], [10.328, 1.296, 8.684], [8.047, 4.34, 6.304], [5.498, 2.635, 9.335], [7.188, 3.207, 7.026], [5.518, 9.542, 5.997], [3.738, 2.545, 20.662], [10.737, 1.075, 22.055], [1.987, 8.007, 17.257], [7.233, 2.545, 20.666], [5.482, 5.032, 22.432], [5.488, 7.473, 22.482], [3.713, 7.021, 16.95], [5.489, 10.282, 22.428], [8.49, 1.21, 15.65], [5.612, 6.306, 18.453], [7.144, 9.37, 16.857], [3.714, 10.702, 18.415], [4.765, 0.25, 14.641], [0.325, 5.259, 18.393], [10.734, 5.073, 20.474], [10.732, 7.796, 20.669], [10.742, 10.324, 20.47], [8.844, 1.278, 18.401], [1.99, 10.279, 22.426], [5.625, 7.818, 17.035], [3.734, 5.073, 20.476], [3.714, 5.338, 18.335], [10.735, 2.547, 20.668], [7.439, 5.376, 18.375], [2.089, 9.2, 18.861], [3.735, 7.794, 20.672], [8.983, 5.032, 22.43], [7.45, 6.786, 16.803], [7.239, 7.792, 20.663], [10.261, 10.73, 15.316], [9.034, 8.094, 17.049], [5.403, 9.175, 18.766], [1.989, 2.221, 22.478], [3.738, 1.075, 22.053], [5.316, 2.93, 16.997], [8.981, 7.477, 22.489], [5.706, 7.997, 15.052], [3.624, 1.577, 16.6], [9.13, 3.948, 18.822], [3.741, 10.319, 20.471], [7.236, 6.326, 22.059], [8.984, 3.662, 20.957], [5.179, 3.813, 18.834], [3.415, 9.595, 16.664], [9.179, 6.504, 18.497], [0.355, 9.49, 16.98], [7.234, 1.077, 22.057], [8.985, 8.912, 20.954], [5.616, 1.201, 18.14], [1.983, 5.029, 22.43], [8.989, 10.285, 22.422], [1.911, 6.539, 18.588], [9.076, 2.82, 16.908], [1.984, 8.91, 20.954], [9.122, 9.048, 15.158], [2.051, 1.225, 18.719], [0.286, 1.59, 16.788], [5.483, 2.225, 22.484], [5.484, 3.664, 20.957], [5.488, 8.91, 20.955], [1.979, 7.471, 22.484], [7.236, 10.322, 20.474], [10.73, 6.325, 22.06], [7.244, 10.564, 18.456], [2.012, 4.034, 18.812], [1.986, 3.663, 20.954], [3.732, 6.324, 22.062], [10.604, 4.202, 16.696], [8.983, 2.225, 22.484], [7.236, 5.07, 20.475], [0.297, 0.352, 18.47], [7.197, 3.708, 17.259], [5.976, 3.14, 14.962], [9.607, 7.909, 9.069], [5.178, 6.605, 13.789], [4.213, 4.219, 14.654], [1.674, 0.521, 12.934], [6.803, 9.832, 14.632], [9.054, 6.433, 13.123], [0.319, 6.977, 16.483], [10.268, 5.463, 14.818], [3.937, 4.298, 16.615], [8.944, 9.205, 18.783], [10.5, 7.017, 12.053], [1.967, 2.659, 17.358], [1.926, 0.33, 14.845]]}, "run_times": ["melt and quench of 2 cells with the learned potential PET-MAD, 64 runs (158 atoms): 2,385 to 8,023 s each on 4 vCPUs (AMD EPYC, Intel Xeon).", "r²SCAN relaxation in VASP, 128 runs (158 atoms): 841 to 3,343 s each on 16 vCPUs (AMD EPYC, Intel Xeon).", "HSE06 single point in VASP, 4 runs (158 atoms): 1,158 to 1,667 s each on 16 vCPUs (AMD EPYC, Intel Xeon)."]}